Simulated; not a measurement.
{"formula": "C18H48GeSi4", "space_group": "R3", "property": "refractive index and optical absorption", "method": {"name": "r²SCAN+rVV10 by independent particles, moved to HSE06's gap, without excitons, local fields, phonons or spin–orbit coupling", "program": "dft", "known_error": "In our tests on three crystals of molecules or rare-gas atoms the refractive index was 6 to 9% too high, partly because their relaxed cells are denser than the measured ones."}, "notes": ["The onsets rest on HSE06's gap, which is too narrow in such crystals, and leave out excitons, which lower a real edge and so take back much of that error, or reverse it. In our two tests, that gap lay 0.3 and 0.4 eV above the measured edge of absorption.", "The remaining notes are on the crystal's structure and ground state.", "In a crystal of molecules, the gap in r²SCAN+rVV10 was typically 35 to 45% narrower than by G₀W₀ in our tests."], "structure": {"cell": {"a": 14.268, "c": 10.678}, "sites": [["Ge", "3a", 0, 0, -0.0027], ["Si", "3a", 0, 0, 0.2229], ["Si", "9b", 0.0598, 0.8864, 0.3083], ["C", "9b", 0.0229, 0.1422, 0.9378], ["C", "9b", 0.0281, 0.8661, 0.4805], ["C", "9b", 0.0515, 0.2622, 0.2898], ["C", "9b", 0.055, 0.1662, 0.8002], ["C", "9b", 0.0856, 0.6717, 0.9036], ["C", "9b", 0.1833, 0.4387, 0.6316], ["H", "9b", -0.0062, 0.1051, 0.7386], ["H", "9b", -0.008, 0.4299, 0.999], ["H", "9b", 0.0147, 0.7483, 0.138], ["H", "9b", 0.0088, 0.642, 0.9535], ["H", "9b", 0.0401, 0.2753, 0.1915], ["H", "9b", 0.0385, 0.8681, 0.7794], ["H", "9b", 0.0554, 0.9422, 0.53], ["H", "9b", 0.0689, 0.8261, 0.5223], ["H", "9b", 0.0635, 0.2443, 0.7737], ["H", "9b", 0.0896, 0.2028, 0.9951], ["H", "9b", 0.1057, 0.4118, 1.0028], ["H", "9b", 0.1045, 0.3715, 0.6028], ["H", "9b", 0.1309, 0.7598, 0.9125], ["H", "9b", 0.1854, 0.1267, 0.4972], ["H", "9b", 0.194, 0.4287, 0.7309], ["H", "9b", 0.185, 0.7547, 0.5807]], "relaxed_in": "r²SCAN+rVV10", "starting_structure": "a measured one from the Crystallography Open Database"}, "values": {"refractive_index_at_long_wavelengths": 1.68, "electronic_permittivity": 2.81, "refractive_index_at_589_nm": 1.7, "refractive_index_at_589_nm_by_polarisation": {"across c": 1.7, "along c": 1.71}, "birefringence_at_long_wavelengths": 0.003, "birefringence_at_589_nm": 0.005, "abbe_number": 36, "onset_of_direct_absorption_at_1_per_μm_eV": 5.98, "onset_above_band_gap_eV": 0.16, "onset_of_direct_absorption_at_10_per_μm_eV": 6.1, "direct_absorption_at_589_nm_per_μm": 0, "efficiency_of_an_ideal_solar_cell_0.5_μm_thick_by_direct_absorption_percent": 0.0}, "ground_state": {"method": "r²SCAN+rVV10", "program": "dft", "energy_above_hull_meV_per_atom": 71, "magnetic_order": "none"}, "notes_on_the_results": {"notes": ["Every transition is moved up by 0.82 eV, which makes the least direct gap 5.93 eV, as in HSE06. The band gap in HSE06 is 5.82 eV, and without phonons nothing is absorbed between the two.", "The transition across r²SCAN+rVV10's least direct gap, at Γ, is weak: its Kane energy 2|p|²/m is 0.45 eV, as a mean over polarisations (0.67 across c and 0.00 along c). That is summed over the 2 transitions within about 0.03 eV of the lowest. The first transition at that point whose mean Kane energy is 1 eV or more lies 0.62 eV higher.", "The polarisations' onsets lie close together: their spread, from where one reaches 1 per μm to where all do, is 0.06 eV.", "Up to 13 eV, the mean ε₂, smoothed by 0.1 eV, has peaks of 4.1 at 6.4 eV, 3.5 at 6.9 eV, 2.1 at 8.0 eV and 2.9 at 10.1 eV."]}, "run_times": {"this_property": ["HSE06 single point with band energies (71 atoms, 3×3×3 k-mesh, bands at 5 k-points): 90 s on 16 vCPUs (Intel Xeon).", "r²SCAN+rVV10 single point with independent-particle optics (71 atoms, 28 k-points, 235 bands, k·p interpolation between the k-points): 39 s on 16 vCPUs (AMD EPYC).", "r²SCAN+rVV10 single point with independent-particle optics (71 atoms, 28 k-points, 1 k-point for the optics, 111 empty bands): 29 s on 16 vCPUs (AMD EPYC).", "Together these used 42 vCPU-minutes."]}}